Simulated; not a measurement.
{"formula": "MgIn6Sn5", "space_group": "Cmmm", "property": "relaxed structure and formation energy", "method": {"name": "r²SCAN", "program": "dft", "known_error": "On alloys and other crystals with few anions or none in our tests, it missed measured formation enthalpies by 0.05 eV per atom and volumes by 1.5% on average. Its competing phases and elements may have used any of our builds. Put on one zero, their energies agreed within 0.13 meV per atom in nine of ten, but about one magnetic run in fifty ended in another state."}, "notes": ["DFT took every step of the relaxation. No distortion of lower symmetry was looked for, except any that an order of spins or orbitals brings, so the crystal may be unstable against one.", "The values with spin–orbit coupling rest on a further run, with no atom moved. All the others leave it out.", "The hull is built from a list of measured and predicted phases of these elements, in the same method. Most of those were relaxed by a learned potential and then loosely by DFT, which in a few left the potential's cell as it was.", "The states at the Fermi level are averaged over about 0.1 eV.", "A label such as In1 counts that element's sites, in the structure's order.", "The formation energy is relative to hcp Mg, tetragonal In and grey Sn.", "Our list of phases has no other structure of this formula, so none was compared.", "r²SCAN puts grey tin, the reference for Sn, about 0.1 eV per atom too far below white tin, the metal (against the real difference in Mehl et al., arXiv:2010.07168). So a metal's formation energy can be about 0.1 eV too high for each Sn atom, as our fit to measured intermetallics also finds, with a wide scatter. That changes its energy above the hull only where elemental Sn is a competing phase."], "caution": "Some of these results are doubtful; see the notes after them.", "values": {"formation_energy_eV_per_atom": 0.08, "energy_above_hull_meV_per_atom": 113, "cohesive_energy_eV_per_atom": 2.62, "band_gap_eV": 0.0, "states_at_fermi_level_per_eV_per_atom": 0.45, "unenhanced_sommerfeld_coefficient_mJ_per_K2_per_mol_of_atoms": 1.06, "density_g_per_cm3": 6.9, "volume_Å3_per_atom": 26.19, "magnetic_order": "none", "formation_energy_with_spin_orbit_eV_per_atom": 0.082, "band_gap_with_spin_orbit_eV": 0.0, "states_at_fermi_level_with_spin_orbit_per_eV_per_atom": 0.45, "dimensions_of_bonding": 3, "is_polar": false, "nearest_neighbours_Å": {"Mg–Sn": 3.21, "In–Sn": 3.24, "Mg–In": 3.26, "Sn–Sn": 3.29}, "neighbours": {"Mg": "4 Sn at 3.21 Å and 8 In (4 at 3.26 and 4 at 3.39 Å) [cuboctahedron]", "In1": "2 Mg at 3.26 Å, 4 In at 3.29 Å and 6 Sn (2 at 3.30, 2 at 3.33 and 2 at 3.45 Å) [cuboctahedron]", "In2": "7 Sn at 3.24 to 3.49 Å, 4 In (2 at 3.29 and 2 at 3.31 Å) and 1 Mg at 3.39 Å", "Sn1": "4 Sn at 3.29 Å and 8 In (4 at 3.30 and 4 at 3.47 Å) [cuboctahedron]", "Sn2": "2 Mg at 3.21 Å, 8 In (4 at 3.24, 2 at 3.33 and 2 at 3.49 Å) and 2 Sn at 3.49 Å [cuboctahedron]", "Sn3": "4 Sn (2 at 3.29 and 2 at 3.32 Å) and 8 In (4 at 3.32, 2 at 3.45 and 2 at 3.49 Å) [cuboctahedron]"}, "lowest_mixture_of_other_formulas": [{"formula": "In", "share_of_atoms": 0.5}, {"formula": "Sn", "share_of_atoms": 0.375}, {"formula": "Mg2Sn", "space_group": "Fm-3m", "share_of_atoms": 0.125, "formation_energy_eV_per_atom": -0.26, "structure_is_from": "the Materials Project"}], "energy_above_that_mixture_meV_per_atom": 113}, "structure": {"cell": {"a": 4.436, "b": 14.649, "c": 9.673}, "sites": [["Mg", "2a", 0, 0, 0], ["In", "4l", 0, 0.5, 0.247], ["In", "8n", 0, 0.1663, 0.2441], ["Sn", "2d", 0, 0, 0.5], ["Sn", "4i", 0, 0.3418, 0], ["Sn", "4j", 0, 0.3344, 0.5]], "relaxed_in": "r²SCAN", "before_relaxation": {"source": "a calculated one from the Alexandria database", "space_group": "Cmmm", "cell": {"a": 4.31, "b": 14.944, "c": 9.974}, "sites": [["Mg", "2a", 0, 0, 0], ["In", "4l", 0, 0.5, 0.2418], ["In", "8n", 0, 0.1657, 0.2461], ["Sn", "2d", 0, 0, 0.5], ["Sn", "4i", 0, 0.336, 0], ["Sn", "4j", 0, 0.3352, 0.5]]}}, "notes_on_the_results": {"notes": ["Started from a learned potential's guess instead, DFT relaxes the crystal into another form, which isn't clearly lower.", "The relaxed crystal is itself among the listed phases, one from Alexandria.", "No moments survive from a start with parallel spins."]}, "run_times": {"relaxation_and_ground_state": ["The learned potential PET-MAD, first guess at the structure, which DFT may not use (12 atoms): 16 s on 4 vCPUs (Intel Xeon).", "r²SCAN single point, 12 runs (12 atoms): from 13 s (96 k-points, light settings) to 38 s (96 k-points, spin-polarised, light settings) on 4 vCPUs (AMD EPYC), summing to 4.9 min.", "r²SCAN relaxation, 6 runs (12 atoms): from 9 s (60 k-points, 5 steps) to 34 s (144 k-points, 11 steps) on 16 vCPUs (AMD EPYC), summing to 2.3 min.", "r²SCAN relaxation (12 atoms, 48 k-points, 9 steps): 35 s on 4 vCPUs (AMD EPYC).", "r²SCAN single point with band energies (12 atoms, 144 k-points, bands at 166 k-points): 18 s on 16 vCPUs (AMD EPYC).", "r²SCAN single point with density of states (12 atoms, 81 k-points, 648-point k-mesh for the density of states): 11 s on 16 vCPUs (AMD EPYC).", "r²SCAN+SOC single point with density of states (12 atoms, 81 k-points, 648-point k-mesh for the density of states): 44 s on 16 vCPUs (AMD EPYC).", "Together these used 79 vCPU-minutes."]}}